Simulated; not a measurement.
{"formula": "Ca3Cu4Al4", "space_group": "I-43m", "property": "orbital make-up of the electronic states", "method": {"name": "r²SCAN, with Löwdin's projections of the states", "program": "our DFT code", "known_error": "In our tests on 61 crystals, our DFT code and VASP agreed within 0.05 eV on a centre and 1 point on a share nine times in ten, but another choice of orbitals often changes a share by 10 to 60% of itself, and typically moves a centre by 0.1 eV, or by 0.3 for an early metal's d and 0.7 for a metal's p."}, "notes": ["Our DFT code projects the states on free atoms' orbitals, made orthogonal by Löwdin's method, and our own script averages over energy, so counts and shares are approximate.", "A shell's centre is the mean energy of the middle 80% of its filled states, over all its element's atoms, and its marks are the means around their 10% and 90% points. Its count includes its share of the bonds, so a formally empty shell has one too.", "Energies are from the Fermi level, and states are counted down to −12 eV, or −17 for Al 3p. A shell may have gaps between its marks, so its centre is a mean and needn't be a level. Weight in a distant band can pull a mark far out, and the centre too.", "Densities of states are of both spins, and are converged to about 5%, except beside narrow peaks and in dips. Those at the Fermi level are averaged over about 0.1 eV, so beside a steep edge they take in its tail.", "The rest of the states lies in shells that aren't named, such as most elements' outer s, or in no orbital, as between the atoms. Most metals' empty p shells aren't projected on, so their neighbours' counts and shares take in part of that weight.", "The empty d shell of Ca is projected on for the shares, and not for the counts.", "The d shell of Ca is wide enough to take in part of the neighbours' states, so its weight at the Fermi level can be too high."], "structure": {"cell": {"a": 7.598}, "sites": [["Ca", "6b", 0, 0.5, 0.5], ["Cu", "8c", 0.189, 0.189, 0.189], ["Al", "8c", 0.3697, 0.3697, 0.3697]], "relaxed_in": "r²SCAN", "starting_structure": "a calculated one from the Alexandria database"}, "values": {"filled_shells": {"Cu 3d": {"electrons_per_atom": 9.8, "centre_eV": -3.5, "lower_mark_eV": -4.1, "upper_mark_eV": -3.0}, "Al 3p": {"electrons_per_atom": 2.9, "centre_eV": -2.81, "lower_mark_eV": -6.5, "upper_mark_eV": -0.5}}, "states_at_the_fermi_level_per_eV_per_atom": 0.67, "mean_states_per_eV_per_atom_in_ranges_from_the_fermi_level": {"−1.5 to 0 eV": 0.38, "−0.3 to 0 eV": 0.4, "0 to 0.3 eV": 0.62, "0 to 1.5 eV": 0.38}, "shares_at_the_fermi_level_percent": {"Ca 3d": 38, "Al 3p": 38, "Cu 3d": 6, "the rest": 19}, "states_at_the_fermi_level_per_eV_per_atom_of_its_element": {"Ca 3d": 0.93, "Cu 3d": 0.1, "Al 3p": 0.69}}, "ground_state": {"method": "r²SCAN", "program": "our DFT code", "energy_above_hull_meV_per_atom": 64, "magnetic_order": "none"}, "notes_on_the_results": {"notes": ["Within 1.5 eV of the Fermi level the density of states, per eV and atom and averaged over about 0.1 eV, is highest (0.81) at +0.05 eV. It stays above half of that from −0.13 to +0.23 eV. Within 1.5 eV of the Fermi level it is lowest (0.10) at −0.55 eV."]}, "run_times": {"this_property": ["Our DFT code, r²SCAN single point with density of states, 2 runs (11 atoms, 7×7×7 k-mesh, 12×12×12 k-mesh for the density of states): 16 to 17 s each on 16 vCPUs (AMD EPYC).", "Of these, the runs added for the analysis of the shells (methods run: r²SCAN) used 4.3 vCPU-minutes.", "Of these, the runs added for the analysis of the Fermi level (methods run: r²SCAN) used 4.5 vCPU-minutes.", "A calculation may also rest on runs that weren't added for it."]}}